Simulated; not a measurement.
{"film": "amorphous InGaZnO₄", "defect": "one H in an oxygen vacancy", "method": "Plane-wave PAW DFT in VASP 6.6.1, with the potentials In_d, Ga_d_GW, Zn, O and H, at 450 eV, in a periodic amorphous cell of about 72 metal atoms, made self-consistent at the one k-point (¼, ¼, ¼). Each run begins with a rough one in PBEsol, which in a charged cell gives a BRMIX warning, as it starts from neutral atoms. Every run is a single point at a structure that r²SCAN relaxed in our DFT code, in a cell that a learned potential had quenched. A defect's structure is a minimum from a search about one site. It needn't be the lowest there, nor its charge the stable one. The cell has one defect for about 100 O, and a uniform background cancels any charge. Its O are matched to the perfect film's by the least movement, which also names any vacant site, and a distance from the defect is from the nearest of that site and its H. r²SCAN and LAK are meta-GGAs, and HSE06 is a screened hybrid. A quadrupole coupling, as NMR sees it, is C_Q = eQV_zz/h, where V_zz is the largest principal value in size of the electric field gradient at the nucleus, with the atoms at rest and no spin. η is that tensor's asymmetry, from 0 to 1, and near 1 the sign of C_Q means little. Q is 2.85783 for ²H, −25.58 for ¹⁷O, 772 for ¹¹⁵In, 107 for ⁷¹Ga and 122 for ⁶⁷Zn, in mb (Pyykkö, Mol. Phys. 116, 1328, 2018), the last good to 8%. The cores are frozen, so their polarisation is left out. The atoms described are any H, any hydroxyl's O, the nearest metal to any H on metal and, where electrons are trapped, the nearby metal or pair of metals whose spheres gain most s electrons in r²SCAN. Beside an H, those must also match the metals that hold the electrons in our DFT code. If that leaves no O or no metal, the most changed one is added, which is that within 4 Å whose 1s level the defect moves most, up or down. In, Ga and Zn count as bonded to O within 2.65, 2.35 and 2.5 Å, and to H within 2.45, 2.2 and 2.25, and H to O within 1.3.", "film's_making": "The film is modelled by 8 cubic, periodic and stoichiometric cells of 168 atoms, with no surface and no hydrogen of their own. A learned potential cooled each from a melt, at 10 K/ps from 1,900 to 700 K, at no pressure. r²SCAN relaxed the cells to zero pressure, though a cube keeps a shear stress of about 1 GPa, and aged them: it put a vacancy (neutral, and +2) or a proton at each O, or a hydride beside each metal atom, relaxed, undid that and relaxed again, and kept any form that was over 0.04 eV lower with no O–O or metal–metal bond. A wider search can still find lower ones. A sputtered or ALD film isn't made so, and its structure may differ.", "known_errors": "Against PySCF's r²SCAN with all electrons in 11 small molecules, the gradients at In, Ga and Zn were on average 10 to 12% too small with the usual potentials, and 2 to 4% with semicore ones, which free the next s and p shells. With either they were about 4% too small at O, and 3% too large at H. In four cells of amorphous InGaZnO₄, semicore potentials raised In's by 10%, Ga's by 9% and Zn's by 4%. No value here is corrected for that. In five defects' cells with the usual potentials, a cutoff of 600 eV or four k-points moved an element's in r²SCAN by under 1% on average. No larger cell was tried, and no second code has repeated a film.", "lab_check": "Against seven measured couplings of Zn, Ga and O in crystalline oxides and hydroxides, r²SCAN's median miss was 20%, which misses our bar of 15%, LAK's 20% and HSE06's 18%. r²SCAN's were 20 to 26% too small at three Ga, 43% at the one Zn, and up to 17% too large at three O. With semicore potentials, which we tried afterwards, its median miss was 18%. We found none at In or H, or in a film.", "series": "Quadrupole couplings: single H atoms in oxygen vacancies in amorphous InGaZnO₄", "cell": {"name": "cell 7, site 153", "atoms_with_no_defect": "In24 Ga24 Zn24 O96", "side_Å": 12.85, "film's_density_g/cm³": 5.84}, "charge": "−1", "hydrogen_is": "H on metal", "metals_about_the_vacant_site_in_the_perfect_film": "InGaZn", "atoms_within_4_Å_of_the_defect_or_described_below,_by_their_numbers_in_this_cell,_xyz_in_Å": "the vacant site: 0.50 -0.02 0.23; H 167: 0.00 0.00 0.00; Ga 34: -0.34 1.53 0.28; Zn 62: 0.29 -0.83 -1.66; O 112: 1.87 -1.64 -0.74; In 3: 0.30 -2.32 1.34; O 91: 1.16 2.53 -0.18; Zn 71: 2.47 1.68 1.01; O 100: 1.51 1.08 2.52; O 81: -1.62 2.08 -0.92; O 160: -1.31 1.98 1.76; O 74: -1.61 -1.15 2.21; O 138: -1.24 -0.05 -2.75; Ga 30: -2.37 -2.07 0.64; Zn 70: 3.37 -0.66 -1.24; O 86: -3.21 -0.68 -0.27; O 128: 1.67 0.58 -2.82; O 97: 2.20 -1.98 2.35; O 130: 3.84 0.79 0.02; O 148: -0.11 -2.61 -2.35; Ga 35: -2.80 0.85 -1.95; Zn 65: 1.80 2.44 -2.06; Zn 50: 2.70 -0.26 3.28; In 22: -2.43 0.68 3.02", "about_this_form": ["In r²SCAN this form's highest filled level lies over the conduction edge or within 0.3 eV of it, so in a larger cell the band may take its electrons.", "Its H is bonded as at charge +1, and metals nearby trap the two further electrons. Except in Ga-rich films with no In, such forms nearly always lie over their site's form at +1 in HSE06, even with the Fermi level at the conduction edge.", "The film doesn't go back once this defect is undone, so its changes include a lasting rearrangement."], "nuclei": [{"nucleus": "²H of atom 167", "is": "an H on metal", "neighbours_(and_how_many_O_each_metal_has)": "Ga at 1.59 Å (3 O), Zn at 1.88 Å (4 O); nearest O at 2.59 and 2.79 Å", "C_Q_MHz": {"r²SCAN": 0.074, "LAK": 0.078, "HSE06": 0.076}, "η": {"r²SCAN": 0.26, "LAK": 0.25, "HSE06": 0.27}}, {"nucleus": "¹⁷O of atom 148", "is": "the most changed O within 4 Å", "neighbours_(and_how_many_O_each_metal_has)": "Zn at 1.94 Å (4 O), Zn at 2.00 Å (5 O), Zn at 2.03 Å (5 O), In at 2.29 Å (6 O)", "from_the_defect_Å": 3.51, "in_the_perfect_film": "Ga at 1.88 Å (5 O), Zn at 2.08 Å (4 O), In at 2.12 Å (5 O), Zn at 2.44 Å (5 O)", "moved_from_there_Å": 2.5, "in_the_perfect_film_in_r²SCAN": {"C_Q_MHz": -2.13, "η": 0.97}, "C_Q_MHz": {"r²SCAN": 3.0, "LAK": 2.83, "HSE06": 3.11}, "η": {"r²SCAN": 0.09, "LAK": 0.11, "HSE06": 0.11}}, {"nucleus": "⁷¹Ga of atom 34", "is": "the nearest metal to an H on metal", "neighbours": "O at 1.83, 1.84 and 1.86 Å; H at 1.59 Å; nearest metal Zn at 2.91 Å", "from_the_defect_Å": 1.59, "in_the_perfect_film": "O at 1.81, 1.82, 1.84 and 1.86 Å; nearest metal Zn at 2.74 Å", "moved_from_there_Å": 0.08, "in_the_perfect_film_in_r²SCAN": {"C_Q_MHz": -12.6, "η": 0.84}, "C_Q_MHz": {"r²SCAN": -12.2, "LAK": -12.1, "HSE06": -12.6}, "η": {"r²SCAN": 0.73, "LAK": 0.74, "HSE06": 0.73}}, {"nucleus": "¹¹⁵In of atom 3", "is": "a metal with a share of the trapped electrons", "neighbours": "O at 2.18, 2.24 and 2.40 Å; nearest metal Ga at 2.77 Å", "from_the_defect_Å": 2.56, "in_the_perfect_film": "O at 2.08, 2.10, 2.12, 2.17 and 2.21 Å; nearest metal Ga at 3.03 Å", "moved_from_there_Å": 0.86, "s_electrons_gained_in_r²SCAN": 0.25, "in_the_perfect_film_in_r²SCAN": {"C_Q_MHz": 289, "η": 0.54}, "C_Q_MHz": {"r²SCAN": -347, "LAK": -357, "HSE06": -371}, "η": {"r²SCAN": 0.78, "LAK": 0.74, "HSE06": 0.79}}], "other_atoms_within_4_Å": {"columns": "the atom (and its neighbours), its distance from the defect in Å, C_Q in MHz in the perfect film in r²SCAN, the same here in r²SCAN, LAK and HSE06, and η here in r²SCAN", "rows": ["Zn 62 (4 O and 1 H, was 4 O) 1.88 17.3 31.1 31.7 31.6 0.39", "O 112 (InZn2) 2.33 4.96 1.84 1.73 1.97 0.53", "O 91 (GaZn3) 2.67 -2.74 2.33 2.27 -2.41 0.99", "Zn 71 (4 O) 2.72 18.9 -19.0 -19.2 -19.9 0.91", "O 100 (GaZn2) 2.74 2.62 2.91 2.72 2.98 0.78", "O 81 (In2Ga2) 2.79 3.33 1.87 1.76 1.92 0.49", "O 160 (In2GaZn) 2.96 -2.62 3.24 3.05 3.34 0.86", "O 74 (In2Ga2) 2.97 1.35 2.84 2.63 3.03 0.69", "O 138 (InGaZn2) 3.01 1.66 -2.54 -2.40 -2.76 0.81", "Ga 30 (4 O, was 5 O) 3.22 19.4 17.9 17.0 18.7 0.77", "Zn 70 (4 O) 3.29 30.7 43.7 44.4 44.7 0.73", "O 86 (InGa2Zn) 3.29 -3.03 -2.60 -2.44 -2.75 0.66", "O 128 (InGaZn2) 3.32 3.11 -1.51 -1.50 -1.53 0.91", "O 97 (InGaZn2) 3.35 3.22 2.21 2.05 2.37 0.81", "O 130 (InGaZn2) 3.44 -1.31 -1.11 -1.06 -1.14 0.55", "Ga 35 (6 O) 3.51 13.1 17.1 17.5 17.5 0.54", "Zn 65 (4 O) 3.60 17.6 17.4 17.9 17.9 0.49", "Zn 50 (4 O) 3.77 -24.2 -15.9 -16.0 -16.5 0.98", "In 22 (6 O) 3.94 -187 -211 -207 -224 0.95"]}, "run_times": ["r²SCAN ground state, with core levels and field gradients, in VASP, 2 runs (168 atoms): 541 to 579 s each on 16 vCPUs (AMD EPYC, Intel Xeon).", "LAK ground state, with core levels and field gradients, in VASP (168 atoms): 850 s on 16 vCPUs (AMD EPYC).", "HSE06 ground state, with core levels and field gradients, in VASP (168 atoms): 3,389 s on 16 vCPUs (AMD EPYC)."]}